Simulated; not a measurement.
{"formula": "Tl2NpO2Cl4", "space_group": "C2/m", "property": "refractive index and optical absorption", "method": {"name": "r²SCAN+rVV10 by independent particles, moved to HSE06's gap, without excitons, local fields, phonons or spin–orbit coupling", "program": "dft", "known_error": "We have no test on magnets, and in our tests on 54 other crystals with direct gaps over 1.2 eV, it missed the refractive index measured below the gap by 3% on average."}, "notes": ["Spin–orbit coupling, which is left out, splits a partly filled f shell, and may change the gap and this spectrum markedly.", "The onsets share the error of HSE06's gap. We have no test on such magnets, and in our tests on four magnetic dioxides of actinides HSE06 missed the measured gap by 0.3 eV on average.", "Coordinates of k are in the reciprocal axes of the conventional cell.", "The remaining notes are on the crystal's structure and ground state.", "A partly filled 5f shell has several states in r²SCAN, and a calculation can end in one that is up to 0.1 eV per atom above the lowest, with another gap and another ranking of the magnetic orders.", "The ground state's moments on neptunium are the spins alone, without the orbital moments that spin–orbit coupling brings. The real moments on neptunium, and their order, may be quite different, or they may vanish.", "r²SCAN puts the filled 5f levels of neptunium too high and the empty ones too low, so the real gap may be much wider than r²SCAN's, as it was by 1.5 to 2 eV in our tests of three dioxides.", "With spin–orbit coupling a gap in r²SCAN+rVV10 is usually too narrow, so it needn't be nearer the real one than the gap without.", "r²SCAN+rVV10 can choose the wrong magnetic order, or give one to a crystal that really has none."], "caution": "Some of these results are doubtful; see the notes after them.", "structure": {"cell": {"a": 11.114, "b": 7.369, "c": 5.441, "beta": 99.16}, "sites": [["Tl", "4i", 0.3361, 0, 0.6935], ["Np", "2a", 0, 0, 0], ["O", "4i", 0.1224, 0, 0.2485], ["Cl", "8j", 0.1101, 0.26, 0.7828]], "relaxed_in": "r²SCAN+rVV10", "starting_structure": "a calculated one from the Alexandria database"}, "values": {"refractive_index_at_long_wavelengths": 1.99, "electronic_permittivity": 3.97, "refractive_index_at_589_nm": 2.05, "refractive_index_at_589_nm_by_polarisation": {"at 49° from a": 2.0, "along b": 2.08, "at 39° from c": 2.09}, "birefringence_at_long_wavelengths": 0.054, "birefringence_at_589_nm": 0.09, "abbe_number": 20, "onset_of_direct_absorption_at_1_per_μm_eV": 3.31, "onset_above_band_gap_eV": 0.51, "onset_of_direct_absorption_at_10_per_μm_eV": 3.95, "direct_absorption_at_589_nm_per_μm": 0, "efficiency_of_an_ideal_solar_cell_0.5_μm_thick_by_direct_absorption_percent": 2.3}, "ground_state": {"method": "r²SCAN+rVV10", "program": "dft", "energy_above_hull_meV_per_atom": 3, "magnetic_order": "ferromagnetic", "kind_of_order_is_decided_in_this_method": false}, "notes_on_the_results": {"notes": ["Every transition is moved up by 1.52 eV, which makes the least direct gap 2.80 eV, as in HSE06. That is also its band gap.", "The transition across r²SCAN+rVV10's least direct gap, at the zone-boundary point k = (0.5, 0.5, −0.5), is forbidden or nearly so: its Kane energy 2|p|²/m is under 0.01 eV. No transition at that point up to 3.0 eV higher has a mean Kane energy of 1 eV.", "Direct absorption that is under 1 per μm, but can still matter in a thick piece, begins at the least direct gap of 2.80 eV.", "Some polarisation reaches 1 per μm at 3.30 eV, and at 3.50 eV all of them do, a spread of 0.20 eV. The first polarisation lies at 12° from c and the last at 35° from a, 76° apart.", "Up to 10 eV, the mean ε₂, smoothed by 0.1 eV, has peaks of 1.7 at 4.6 eV, 1.5 at 5.5 eV and 7.3 at 8.0 eV.", "Sunlight (AM1.5G) offers 3.1 mA/cm² above the band gap of 2.80 eV, of which a film 500 nm thick on a mirror, with no reflection at its front, absorbs 1.0. With only the radiative loss of a perfect absorber with that gap, a film's efficiency would be 2.3%. That is as uncertain as the absorption near the edge.", "The shift exceeds the gap that it corrects, so the strength of the absorption near the edge is uncertain. Where that absorption is strong, the index is uncertain too, even at long wavelengths. In a magnet one shift for all transitions is crude, and those within an ion's own shell, which colour many such crystals, are missing. With Tl and Np, spin–orbit coupling could lower the edge by anything from almost nothing to about 1.2 eV, and no value from this spectrum is corrected for that. If p, d or f levels of Tl and Np form a band edge, spin–orbit coupling mixes them, which can brighten a weak or forbidden transition, though not one that parity forbids, and can shrink the spread between polarisations. r²SCAN+rVV10 misplaces the f levels of Np, so the transitions from or to them are unreliable.", "The remaining notes are on the crystal's structure and ground state.", "The magnetic order is undecided, since the lowest states are too close to rank with confidence.", "The gap depends on the order: in r²SCAN+rVV10 and on the same k-points, another state, with opposed spins and no net moment, has a gap that is 0.09 eV wider."]}, "run_times": {"this_property": ["HSE06 single point with band energies, 2 runs (9 atoms, 36 k-points, bands at 4 k-points, spin-polarised): 63 to 65 s each on 16 vCPUs (AMD EPYC).", "PBEsol+U single point, 2 runs (9 atoms, 12 k-points, spin-polarised): 4 to 5 s each on 4 vCPUs (AMD EPYC).", "PBEsol+U search for the lowest filling of the orbitals (9 atoms, 12 k-points, spin-polarised, light settings): 16 s on 4 vCPUs (Intel Xeon).", "r²SCAN+rVV10 single point with independent-particle optics, 2 runs (9 atoms, 192 k-points, spin-polarised): 51 s (1 k-point for the optics, 26 empty bands) and 2.7 min (53 empty bands, k·p interpolation between the k-points) on 16 vCPUs (Intel Xeon).", "Together these used 93 vCPU-minutes."]}}